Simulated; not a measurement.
{"formula": "Zr2Au2Zn15", "space_group": "R-3m", "property": "Mössbauer parameters", "of": {"nucleus": "197Au"}, "method": {"name": "r²SCAN", "program": "dft", "known_error": "Those of linear gold(I) were 11 to 38% too small, and those of square-planar gold(III) up to 1.9 mm/s off, most of all where the measured one is near zero."}, "notes": ["Spin–orbit coupling is left out, which can move the gradients at and beside Au. In our tests it moved some heavy elements' by next to nothing, and Bi's in Bi₂Se₃ by over half."], "values": {"sites": {"Au": {"isomer_shift_mm_per_s": null, "quadrupole_splitting_mm_per_s": -0.41, "Vzz_1e21_V_per_m2": -3.91, "asymmetry": 0, "Vzz_axis": "along c (towards a neighbouring Au)"}}}, "structure": {"cell": {"a": 8.785, "c": 12.848}, "sites": [["Zr", "6c", 0, 0, 0.3424], ["Au", "6c", 0, 0, 0.1115], ["Zn", "9d", 0.5, 0, 0.5], ["Zn", "18f", 0.3018, 0, 0], ["Zn", "18h", 0.1596, 0.8404, 0.4853]], "relaxed_in": "r²SCAN", "starting_structure": "a calculated one from the Alexandria database"}, "ground_state": {"method": "r²SCAN", "program": "dft", "energy_above_hull_meV_per_atom": 3, "magnetic_order": "none"}, "notes_on_the_results": {"notes": ["The parameters are for atoms at rest. Velocities are for the γ ray of 77.3 keV. The splitting has the sign of eQVzz, for the ground level's tabulated quadrupole moment Q of +547 mb (Stone, IAEA, INDC(NDS)-0833, 2021).", "At Au the isomer shift comes out as +2.11 mm/s.", "By Löwdin's projections in the DFT code, Au's d orbitals hold 9.74 electrons, and dxy + dx²−y² − (dxz + dyz)/2 − dz² is +0.01, with z along the axis of Vzz. These counts move charge from anions to cations, so they compare only between sites with like neighbours, and to about 0.03 electron. A positive imbalance makes Vzz more positive, but uneven p orbitals, which aren't counted, often outweigh it.", "The isomer shift is against a source in Pt, from the density at the nucleus by a straight line that is fitted to the measured shifts of 12 sites. It misses those by nearly a fifth of their range, so the shift isn't given as a value."]}, "run_times": {"this_property": ["r²SCAN single point with electric field gradients (19 atoms, 704 k-points): 2.6 min on 4 vCPUs (Intel Xeon).", "r²SCAN single point with electric field gradients on a coarser k-mesh as a check (19 atoms, 400 k-points): 48 s on 4 vCPUs (Intel Xeon).", "r²SCAN single point (19 atoms, 400 k-points): 21 s on 16 vCPUs (AMD EPYC).", "Together these used 19 vCPU-minutes."]}}